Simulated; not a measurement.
{"formula": "Nb3Ir", "space_group": "Pm-3n", "property": "relaxed structure and ground state", "method": {"name": "BEEF-vdW", "program": "VASP 6.6.1", "in_general": "The crystal is relaxed with density functional theory in VASP, a plane-wave PAW code, using BEEF-vdW, a nonlocal van der Waals functional that was trained on molecules, solids and surfaces, with spin. DFT starts from a learned potential's guess (PET-MAD or PET-OMat) where that lies near the starting structure, and from the starting structure too where the guess goes far. A few collinear magnetic orders are tried wherever a moment survives, and the relaxation keeps the starting symmetry unless such an order lowers it. All this is at 0 K, for perfectly ordered crystals, without zero-point energy, spin–orbit coupling or a Hubbard U. VASP gives the energies, forces and stresses, and our own optimiser moves the atoms and the cell, with the stress corrected for the finite cutoff."}, "values": {"volume_Å3_per_atom": 17.28, "density_g_per_cm3": 11.31, "formation_energy_eV_per_atom": -0.418, "band_gap_eV": 0.0, "magnetic_order": "none"}, "structure": {"cell": {"a": 5.171}, "sites": [["Nb", "6c", 0.25, 0, 0.5], ["Ir", "2a", 0, 0, 0]], "relaxed_in": "BEEF-vdW", "starting_structure": "a measured one from the Crystallography Open Database", "before_relaxation": {"space_group": "Pm-3n", "cell": {"a": 5.131}, "sites": [["Nb", "6c", 0.25, 0, 0.5], ["Ir", "2a", 0, 0, 0]]}}, "measured": ["Measured at an unlisted temperature: a = 5.131 Å (Geller et al., Journal of the American Chemical Society 77, 1502, 1955; COD 4124664). The relaxed volume is 2.4% larger."], "notes_on_the_results": {"notes": ["Relaxed Nb₃Ir: space group Pm-3n, 8 atoms in the primitive cell, 17.28 Å³ per atom, 11.31 g/cm³", "Neighbours: Nb has 10 Nb (2 at 2.59 and 8 at 3.17 Å) and 4 Ir at 2.89 Å. Ir has 12 Nb at 2.89 Å [icosahedron].", "Formation energy: −0.418 eV per atom, from bcc Nb (space group Im-3m) and fcc Ir (space group Fm-3m).", "Magnetism: no moments. No lower state came from starting with parallel or opposed spins.", "Band gap (BEEF-vdW): none, so it is a metal. The density of states at the Fermi level, averaged over about 0.1 eV, is 0.68 per eV per atom."]}, "run_times": {"this_calculation": ["VASP, BEEF-vdW single point, 8 runs (8 atoms): from 23 s (256 k-points, light settings) to 97 s (256 k-points, spin-polarised, light settings) on 16 vCPUs, summing to 8.7 min.", "VASP, BEEF-vdW single point (16 atoms, 128 k-points, spin-polarised, light settings): 4.2 min on 32 vCPUs (Intel Xeon).", "The learned potential PET-OMat, finite-difference Hessian to precondition DFT's relaxation (8 atoms): 8 s on 4 vCPUs (Intel Xeon).", "VASP, BEEF-vdW relaxation (8 atoms, 128 k-points, 3 steps): 1.8 min on 16 vCPUs (AMD EPYC).", "VASP, BEEF-vdW single point with band energies (8 atoms, 500 k-points, bands at 44 k-points): 64 s on 16 vCPUs (Intel Xeon).", "Together these used 5.3 vCPU-hours."]}}